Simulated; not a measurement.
{"film": "amorphous InGaZnO₄ of low density (5.53 g/cm³)", "defect": "one added Cl", "series": "Added Cl atoms in amorphous InGaZnO₄ of low density (5.53 g/cm³), from site to site", "method": "Plane-wave PAW DFT in our DFT code, at the one k-point (¼, ¼, ¼) and at the film's own fixed lattice. r²SCAN found the structures, with the middle of a smooth cutoff at 330 eV in the searches and then at 540 eV. HSE06, DD-PBE0 and HISS are single points at those structures, at 510 eV. DD-PBE0 has 1/ε∞ = 0.292 of exact exchange, by the film's calculated ε∞, and HISS is a double range-separated hybrid. An even number of electrons was relaxed without spin, and then tested for a lower magnetic state in r²SCAN, but not in the hybrids. \"HSE06, relaxed\" is no single point, but has each structure converged again in HSE06. At each charge DFT relaxed starting structures about the site. Where a first round of those gave a form of the wanted sort, with an even number of electrons, a learned potential proposed more. The lowest form of that sort was taken, which needn't be the lowest in the cell. Where hops were searched, it then settled, step by step, into any lower minimum that it reaches with its charge kept, either over less than 0.2 eV or, if that minimum is no hop away, by a way no higher than its lowest hop. The film wasn't annealed about it. Only the ion Cl⁻ was searched, between the film's atoms or in the place of an O that it pushes out. The first starts lay within about 3.5 Å of the chosen O, and were followed wherever they relaxed to. A formation energy has the Fermi level at the same method's conduction edge, counts Cl from ½Cl₂ at rest, and has Kumagai and Oba's correction for a charge's images. The edges are from a 2×2×2 mesh through Γ. Electrons that spread over more than a quarter of the atoms are the band's, and give no value. Atoms' charges and spins, lengths and harmonic wavenumbers are r²SCAN's, the last with all but the defect's own atoms held. A free energy adds the ideal gases, those atoms' modes and an O₂'s spin states, less the chosen O's three modes for each O of the film that those atoms include or replace, and no other change in the film's vibrations or edges. To see whether the glass itself had relaxed, each of r²SCAN's forms was undone and relaxed, which can miss a gain. A form one hop away wasn't, and may include one. It's the end of a hop that was recorded, and others may end lower. In, Ga and Zn count as bonded to O, F or N within 2.65, 2.35 and 2.5 Å, and to Cl within 0.35 more. Two anions are bonded within 2.1 Å, or 2.3 with Cl. A metal's count of O leaves out an added O₂. Its bond to O is broken or made if it passes that length by 0.15 Å on both sides. Coordinates are in Å from the middle of the defect's anions, or from the O that has most of a lone hole, as are a form's distances to the chosen site and to other forms. The film's change leaves out any atom that is added or taken out, with its bonds.", "film's_making": "The film is modelled by 8 cubic, periodic and stoichiometric cells of 168 atoms, with no surface and no hydrogen of their own. A learned potential cooled each from a melt, at 10 K/ps from 1,900 to 700 K, in a swollen box that it then released, which left it less dense, with wider voids. r²SCAN relaxed the cells to zero pressure, though a cube keeps a shear stress of about 1 GPa, and aged them: it put a vacancy (neutral, and +2) or a proton at each O, or a hydride beside each metal atom, relaxed, undid that and relaxed again, and kept any form that was over 0.04 eV lower with no O–O or metal–metal bond. A wider search can still find lower ones. A sputtered or ALD film isn't made so, and its structure may differ.", "known_errors": "At 30 sites of ten such defects in three compositions, r²SCAN's search was repeated with up to twice the starts and other random shakes. Of their 55 forms, 51 kept their energy within 0.05 eV. The other four differed by 0.3 to 0.5 eV (20 to 35% of r²SCAN's mean gap), two each way, so a search can miss a lower form. In cells four times as large, relaxed again in r²SCAN at the lower cutoff and with no new search, 55 formation energies moved by 0.13 eV, and 39 levels by 0.12 (root mean squares; both about 9% of that gap). Those of charged added O, of two holes and of two trapped electrons moved by up to 0.5. At the same structures, 16 r²SCAN levels differed in VASP by 0.04 eV, and 47 formation energies by 0.08 (root mean squares; 3 and 6% of that gap).", "lab_check": "No energy or level of this defect in an amorphous film was compared with a measurement, so those and their trends with composition are unchecked. In crystals, the enthalpies of making ZnCl₂, GaCl₃ and InCl₃ from their metals' oxides and Cl₂, with O₂ given off, were compared with measured ones, at 298 K and with r²SCAN's harmonic modes. HSE06's were 0.06 eV off for each Cl (a root mean square; 25% of these small enthalpies), within our bar of 0.2 eV, r²SCAN's 28%, DD-PBE0's 24% and HISS's 9%. HSE06's changes between metals were off by 12% of the measured changes, within our bar of 50%. None has dispersion, which would lower these open crystals, so errors may cancel there. HSE06's gap of amorphous InGaZnO₄ is 21% under measured ones, and DD-PBE0's and HISS's are 8 to 9% over.", "cell": {"atoms": "In24 Ga24 Zn24 O96", "side_Å": 13.13, "film's_density_g/cm³": 5.53}, "site": "cell 3, site 116, an O that was chosen at random, apart from its cell's others", "cell's_gap_eV": {"r²SCAN": 1.5, "HSE06": 2.61, "DD-PBE0": 3.72, "HISS": 3.56, "HSE06, relaxed": 2.78}, "calculated_static_permittivity_in_the_correction": 11.0, "charges": [{"charge": "−1", "starting_structures": "45", "it_is": "a chloride ion", "its_anions": [{"atom": "Cl", "its_metals_(and_how_many_O_each_has)": "Zn at 2.27 Å (3 O), Zn at 2.49 Å (3 O)", "Bader_charge_e": -0.66}], "from_the_chosen_site_Å": 2.23, "film's_change": {"furthest_move": "Zn by 1.56 Å", "move_over_0.5_Å": "4 Zn and 6 O", "bonds_broken": "1 In–O and 3 Zn–O", "bonds_made": "4 Zn–O"}, "atoms_within_3.5_Å_xyz": "Cl 0.00 0.00 0.00; Zn -0.54 2.07 -0.74; Zn 2.40 0.37 0.55; O 2.21 -1.10 1.73; O 0.24 1.74 -2.58", "its_own_atoms'_wavenumbers_cm⁻¹": [258, 160, 90], "formation_energy_eV": {"r²SCAN": -1.59, "HSE06": -1.44, "DD-PBE0": -1.89, "HISS": -1.75, "HSE06, relaxed": -1.44}, "of_which_the_images'_correction_in_r²SCAN_eV": 0.14, "to_add_for_a_free_energy_eV": {"against": "1 bar of Cl₂"}}], "notes": ["HSE06's relaxation of the perfect film moved an atom by 0.6 Å, so its formation energies may include a change of the film's own."], "note_on_the_runs": "A run of rough relaxations has up to four, with the time of all and the steps of the longest.", "run_times": ["rough r²SCAN relaxations of a search, in our DFT code, 14 runs (168 to 169 atoms): 110 to 2,031 s each on 4 vCPUs (AMD EPYC, Intel Xeon).", "relaxations with a learned potential, and not DFT (169 atoms): 5 s on one shared H100.", "r²SCAN relaxation and single point, in our DFT code, 3 runs (168 to 169 atoms): 216 to 658 s each on 8 vCPUs (AMD EPYC, Intel Xeon).", "single points in HSE06, DD-PBE0, HISS, with the search for lower states, in our DFT code (169 atoms): 54 s on one H100.", "HSE06 relaxation and single point, in our DFT code (169 atoms): 40 s on one H100.", "r²SCAN force constants by finite differences, in our DFT code, 2 runs (168 to 169 atoms): 316 to 420 s each on 8 vCPUs (AMD EPYC, Intel Xeon).", "the molecule Cl₂ in each method, with its modes, in our DFT code (2 atoms): 701 s on 8 vCPUs (Intel Xeon).", "rough r²SCAN relaxations of a search, in our DFT code (168 atoms): 63 s on 8 vCPUs (AMD EPYC).", "single points in HSE06, DD-PBE0, HISS, with the search for lower states, in our DFT code (168 atoms): 55 s on one H200.", "HSE06 relaxation and single point, in our DFT code (168 atoms): 26 s on one H200.", "single points in r²SCAN, HSE06, DD-PBE0, HISS, with the search for lower states, in our DFT code (168 atoms): 135 s on one H200.", "single points in HSE06, with the search for lower states, in our DFT code (168 atoms): 38 s on one H200."]}